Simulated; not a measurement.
{"formula": "PuIr4B4", "space_group": "P4_2/n", "property": "Mössbauer parameters", "of": {"nucleus": "193Ir"}, "method": {"name": "r²SCAN", "program": "dft", "known_error": "These runs use the DFT code's usual PAW data, as the ground state did."}, "notes": ["The hyperfine field rests on the calculated magnetic order, leaves out its orbital and dipolar parts, which can be as large, and isn't given as a value. It has hardly been tested at this nucleus, and may be several times off.", "Spin–orbit coupling is left out, which can move the gradients at and beside Pu and Ir. In our tests it moved some heavy elements' by next to nothing, and Bi's in Bi₂Se₃ by over half.", "The gradients are those of the magnetic state, whose order, uneven filling of the orbitals or slight distortion can give a site a gradient or an asymmetry that the structure's symmetry forbids.", "A range runs over a site's atoms, which the magnetic state makes differ.", "The remaining notes are on the crystal's structure and ground state.", "A partly filled 5f shell has several states in r²SCAN, and a calculation can end in one that is up to 0.1 eV per atom above the lowest, with another gap and another ranking of the magnetic orders. In our tests, r²SCAN's volumes for metals with moments on plutonium ran from 6% too small to 10% too large.", "The ground state's moments on plutonium are the spins alone, without the orbital moments that spin–orbit coupling brings. The real moments on plutonium, and their order, may be quite different, and in many such metals they vanish.", "DFT can miss strong correlation in the 5f bands of plutonium, so the real states at the Fermi level may be quite different.", "r²SCAN can give a metal moments that are too large, or that the real one lacks, and can choose the wrong order."], "caution": "The crystal's structure or ground state is in some doubt; see the notes after the results.", "values": {"sites": {"Ir": {"isomer_shift_mm_per_s": 0.14, "quadrupole_splitting_mm_per_s": {"from": -2.03, "to": -1.96}, "Vzz_1e21_V_per_m2": -11.9, "asymmetry": {"from": 0.7, "to": 0.75}, "Vzz_axis": "towards a neighbouring B", "contact_hyperfine_field_T": null}}}, "structure": {"origin_choice": 2, "cell": {"a": 7.656, "c": 3.947}, "sites": [["Pu", "2a", 0.25, 0.25, 0.25], ["Ir", "8g", 0.0904, 0.6404, 0.1416], ["B", "8g", 0.0267, 0.9067, 0.1415]], "relaxed_in": "r²SCAN", "starting_structure": "a calculated one from the Materials Project"}, "ground_state": {"method": "r²SCAN", "program": "dft", "energy_above_hull_meV_per_atom": 0, "magnetic_order": "antiferromagnetic"}, "notes_on_the_results": {"notes": ["The parameters are for atoms at rest. Velocities are for the γ ray of 73 keV. The splitting has the sign of eQVzz, for the ground level's tabulated quadrupole moment Q of +751 mb (Stone, IAEA, INDC(NDS)-0833, 2021).", "At Ir the calculation gives a contact hyperfine field of size 9.3 to 11.6 T.", "By Löwdin's projections in the DFT code, Ir's d orbitals hold 7.81 electrons, and dxy + dx²−y² − (dxz + dyz)/2 − dz² is +0.09, with z along the axis of Vzz. These counts move charge from anions to cations, so they compare only between sites with like neighbours, and to about 0.03 electron. A positive imbalance makes Vzz more positive, but uneven p orbitals, which aren't counted, often outweigh it.", "The isomer shift is against Ir metal, from the density at the nucleus by a straight line that is fitted to the measured shifts of 7 sites. So few sites make the known error itself unsure, and five of them are complex ions, which we calculated in salts of our own choice.", "The remaining notes are on the crystal's structure and ground state.", "In its magnetic order, a distortion strains the crystal by up to 0.6% and shifts atoms by up to 0.06 Å, which is averaged out in the structure that is given.", "Spin–orbit coupling takes the ground state's density of states at the Fermi level from 0.28 to 0.37 per eV per atom."]}, "run_times": {"this_property": ["r²SCAN single point with electric field gradients (36 atoms, 224 k-points, spin-polarised): 2.4 min on 16 vCPUs (Intel Xeon).", "r²SCAN single point with electric field gradients on a coarser k-mesh as a check (36 atoms, 108 k-points, spin-polarised): 46 s on 16 vCPUs (Intel Xeon).", "r²SCAN single point (36 atoms, 210 k-points, spin-polarised): 2.9 min on 16 vCPUs (AMD EPYC).", "Together these used 97 vCPU-minutes."]}}